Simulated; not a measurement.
{"material": "amorphous Al₀.₈Si₀.₂O₁.₆ on Si", "family": "amorphous insulators on silicon, germanium and other cubic channels", "design": {"channel": "Si", "host": "Al", "guest": "Si", "share": 0.2, "nitrogen": 0}, "what": "one cell of amorphous Al₀.₈Si₀.₂O₁.₆", "formula": "Al36O72Si9", "method": "Quenched from the melt with the learned potential PET-MAD, which also gave the vibrations, and relaxed with its cell in r²SCAN (our DFT code). The gap with vibrations is from one snapshot, so its difference from the gap at rest is noisy. A gap is at Γ. It passes over one filled level for every 20 anions, and up to as many empty ones that are spread over fewer than ten atoms. Our DFT code is version 0.2.0, and VASP is version 6.6.1, in our patched build r10. PET-MAD gives forces in two ways, as the gradient of its energy and by a quicker direct prediction, which needn't agree with it. This cell was quenched with the gradient, and the glasses in the method's own check against measurements with the direct forces. The optical permittivity is from r²SCAN in VASP.", "check_against_measurements": {"summary": "This method failed its check, against internal photoemission from one group on 12 channels and photoemission from seven groups on silicon. Between channels, a change in the insulator's conduction edge over the channel's valence edge was 0.68 eV off (root mean square), where 0.5 was allowed and predicting no change gives 0.70. A change of insulator was 0.69 eV off for electrons, against 0.64, and 0.87 for holes, against 0.92. Without silica, both were about twice as far off as predicting no change. Against internal photoemission, the conduction edges of insulators other than silica lay 0.5 eV too low on silicon, on average, and 0.5 eV too high on germanium. Barriers for holes were 0.7 eV too high on average, and Al₂O₃'s and HfO₂'s on silicon 0.9 to 2.3 eV too high. Nine of the alloy channels weren't compared, SiGe among them. The channel's gap, which the barrier for electrons subtracts, is unchecked, as are the density, the permittivity and the bonds.", "properties": {}}, "caveats": ["By our own rule, a cell is partly crystallised if its cations' strongest Bragg peak is over half a perfect crystal's. Glassy ones have 0.15 to 0.4 of it, and some lie between.", "The hybrid's gaps of these glasses can miss those of real films by about 2 eV either way. Silica's is 9.9 eV against a measured 8.9 (Afanas'ev and Stesmans, 2000)."], "quench_ps": 13.8, "partly_crystallised": false, "density_g_cm3": 2.569, "optical_permittivity_zz": 2.421, "gap_ev": {"r2scan": 4.646, "hse06": 5.751, "dielectric_dependent_pbe0": 8.155, "dielectric_dependent_pbe0_with_vibrations": 8.1}, "cations": {"Al": {"anions_around": 4.361, "median_bond_angstrom": 1.794}, "Si": {"anions_around": 4.0, "median_bond_angstrom": 1.619}}, "largest_force_left_ev_angstrom": 0.034, "structure_from_learned_potential": {"lattice_angstrom": [[11.599, 0.0, 0.0], [0.0, 11.599, 0.0], [0.0, 0.0, 11.599]], "sites_fractional": [["O", 0.3562, 0.5251, 0.0428], ["O", 0.1577, 0.3321, 0.3305], ["O", 0.7927, 0.7413, 0.9407], ["O", 0.108, 0.2996, 0.0188], ["Al", 0.4459, 0.6927, 0.5055], ["O", 0.2943, 0.5391, 0.287], ["O", 0.0205, 0.0997, 0.9358], ["Al", 0.8312, 0.5802, 0.1967], ["Al", 0.8025, 0.9788, 0.6388], ["Al", 0.4116, 0.3628, 0.0537], ["O", 0.6164, 0.077, 0.1306], ["Al", 0.5785, 0.0136, 0.8143], ["Al", 0.0045, 0.619, 0.417], ["O", 0.274, 0.8945, 0.7829], ["Al", 0.8988, 0.486, 0.5846], ["O", 0.2852, 0.4751, 0.7599], ["Al", 0.6979, 0.7773, 0.2944], ["Al", 0.432, 0.6397, 0.9743], ["Al", 0.9386, 0.3148, 0.7709], ["Al", 0.121, 0.3242, 0.1746], ["O", 0.7649, 0.5484, 0.5586], ["O", 0.8567, 0.0735, 0.534], ["O", 0.7572, 0.2584, 0.2513], ["O", 0.7206, 0.6858, 0.4098], ["Al", 0.3875, 0.8447, 0.8682], ["Al", 0.2386, 0.5277, 0.1414], ["O", 0.8241, 0.9728, 0.08], ["O", 0.0231, 0.8724, 0.2323], ["O", 0.796, 0.8747, 0.5266], ["O", 0.4257, 0.204, 0.0573], ["O", 0.0922, 0.2655, 0.7934], ["Al", 0.7918, 0.7176, 0.5451], ["O", 0.4822, 0.3967, 0.6674], ["Si", 0.2076, 0.9592, 0.6817], ["Si", 0.4404, 0.8784, 0.3256], ["O", 0.498, 0.1631, 0.54], ["Al", 0.3008, 0.6164, 0.7317], ["Al", 0.9158, 0.2054, 0.5718], ["O", 0.8853, 0.5372, 0.0615], ["O", 0.5568, 0.8143, 0.291], ["O", 0.3923, 0.7816, 0.0151], ["O", 0.3652, 0.7634, 0.3823], ["O", 0.6824, 0.038, 0.916], ["O", 0.5334, 0.7935, 0.5594], ["O", 0.4702, 0.1189, 0.7899], ["Al", 0.5277, 0.1899, 0.1693], ["Si", 0.6924, 0.9977, 0.0476], ["O", 0.9494, 0.6963, 0.8112], ["O", 0.279, 0.0696, 0.6274], ["O", 0.0573, 0.5547, 0.9158], ["O", 0.4435, 0.9787, 0.42], ["O", 0.6145, 0.8717, 0.0586], ["Si", 0.526, 0.0959, 0.4208], ["Al", 0.1752, 0.7264, 0.5747], ["Si", 0.0447, 0.7452, 0.1851], ["O", 0.9899, 0.4932, 0.7074], ["Si", 0.884, 0.2167, 0.2852], ["O", 0.1489, 0.6575, 0.7149], ["O", 0.2891, 0.3589, 0.1656], ["O", 0.8742, 0.3415, 0.6281], ["O", 0.6169, 0.3889, 0.4221], ["Al", 0.6053, 0.8373, 0.6754], ["Al", 0.6732, 0.7291, 0.0339], ["O", 0.7958, 0.8877, 0.3015], ["Al", 0.7911, 0.9934, 0.4143], ["O", 0.6568, 0.0553, 0.4129], ["O", 0.9413, 0.6755, 0.54], ["O", 0.4238, 0.9861, 0.9584], ["O", 0.1455, 0.6748, 0.4334], ["O", 0.0996, 0.044, 0.7205], ["O", 0.8825, 0.9302, 0.7652], ["O", 0.9113, 0.3654, 0.9052], ["O", 0.9011, 0.1635, 0.7294], ["O", 0.3107, 0.2629, 0.6981], ["Al", 0.0011, 0.4332, 0.0039], ["Al", 0.8967, 0.9522, 0.2081], ["Al", 0.4588, 0.9012, 0.0802], ["Al", 0.6567, 0.3663, 0.2745], ["O", 0.8876, 0.0755, 0.2993], ["O", 0.5253, 0.8673, 0.8017], ["Al", 0.9254, 0.6553, 0.9687], ["Al", 0.9699, 0.0518, 0.8047], ["O", 0.3675, 0.3696, 0.4482], ["Al", 0.0565, 0.3304, 0.4407], ["O", 0.9838, 0.2632, 0.2016], ["Al", 0.6733, 0.5382, 0.4347], ["O", 0.5763, 0.6274, 0.9948], ["O", 0.7419, 0.4966, 0.2858], ["O", 0.9619, 0.6484, 0.2696], ["Al", 0.4923, 0.4105, 0.5144], ["Si", 0.1162, 0.1996, 0.9211], ["O", 0.6591, 0.9842, 0.6853], ["Al", 0.4074, 0.1501, 0.6534], ["O", 0.3201, 0.6686, 0.5897], ["O", 0.1784, 0.6957, 0.1952], ["Si", 0.3794, 0.3744, 0.7599], ["O", 0.7337, 0.7516, 0.6947], ["O", 0.3859, 0.9247, 0.2076], ["O", 0.0052, 0.7423, 0.0555], ["O", 0.0787, 0.2389, 0.5631], ["Al", 0.8313, 0.7902, 0.8026], ["O", 0.5208, 0.565, 0.4814], ["O", 0.2429, 0.1479, 0.906], ["O", 0.0967, 0.4734, 0.1315], ["Al", 0.2532, 0.6776, 0.3266], ["O", 0.922, 0.2598, 0.4166], ["Al", 0.1703, 0.191, 0.678], ["Al", 0.389, 0.1339, 0.9277], ["O", 0.3829, 0.6836, 0.8332], ["O", 0.4906, 0.1759, 0.3121], ["O", 0.7411, 0.7001, 0.1684], ["Si", 0.0421, 0.5943, 0.7825], ["O", 0.4139, 0.3441, 0.8937], ["O", 0.5458, 0.3486, 0.1636], ["O", 0.1625, 0.8711, 0.586], ["O", 0.0009, 0.4727, 0.4621], ["Al", 0.3013, 0.3874, 0.3219]]}, "structure_after_r2scan": {"lattice_angstrom": [[11.249, 0.093, 0.04], [0.093, 11.745, 0.119], [0.04, 0.119, 11.629]], "sites_fractional": [["O", 0.3544, 0.5239, 0.0389], ["O", 0.1596, 0.3311, 0.3316], ["O", 0.7888, 0.7437, 0.9445], ["O", 0.1058, 0.2962, 0.0197], ["Al", 0.44, 0.7022, 0.5066], ["O", 0.3026, 0.5336, 0.2828], ["O", 0.0194, 0.0959, 0.9414], ["Al", 0.8329, 0.5822, 0.1968], ["Al", 0.8027, 0.9848, 0.6457], ["Al", 0.4143, 0.3662, 0.0562], ["O", 0.638, 0.0879, 0.1282], ["Al", 0.5697, 0.0095, 0.8289], ["Al", 0.0045, 0.6158, 0.4156], ["O", 0.2661, 0.8882, 0.777], ["Al", 0.8972, 0.4701, 0.5917], ["O", 0.2748, 0.4723, 0.7545], ["Al", 0.7076, 0.7829, 0.2991], ["Al", 0.4276, 0.6416, 0.9736], ["Al", 0.9238, 0.2976, 0.7816], ["Al", 0.1232, 0.3229, 0.1751], ["O", 0.777, 0.5565, 0.5622], ["O", 0.8558, 0.0748, 0.535], ["O", 0.7503, 0.2606, 0.2588], ["O", 0.7325, 0.6916, 0.4156], ["Al", 0.3817, 0.8243, 0.8472], ["Al", 0.2356, 0.5276, 0.1413], ["O", 0.8343, 0.9628, 0.0838], ["O", 0.0371, 0.8669, 0.2269], ["O", 0.7977, 0.8793, 0.5351], ["O", 0.4413, 0.2138, 0.0572], ["O", 0.085, 0.2575, 0.7962], ["Al", 0.8038, 0.7244, 0.5507], ["O", 0.4818, 0.4008, 0.6687], ["Si", 0.2023, 0.9564, 0.6742], ["Si", 0.4375, 0.8804, 0.3166], ["O", 0.4953, 0.157, 0.5319], ["Al", 0.2944, 0.612, 0.7221], ["Al", 0.9122, 0.203, 0.5743], ["O", 0.878, 0.5349, 0.0613], ["O", 0.5639, 0.8231, 0.2949], ["O", 0.3854, 0.7895, 0.9974], ["O", 0.3661, 0.7644, 0.3748], ["O", 0.6955, 0.0269, 0.9129], ["O", 0.5217, 0.8053, 0.5612], ["O", 0.4785, 0.1292, 0.7845], ["Al", 0.5464, 0.1988, 0.1684], ["Si", 0.7009, 0.9969, 0.0478], ["O", 0.9388, 0.6855, 0.8108], ["O", 0.2792, 0.0674, 0.6282], ["O", 0.0541, 0.5465, 0.9155], ["O", 0.4312, 0.9838, 0.4043], ["O", 0.6134, 0.8774, 0.0631], ["Si", 0.5213, 0.094, 0.4124], ["Al", 0.1427, 0.7268, 0.5684], ["Si", 0.0493, 0.7408, 0.1801], ["O", 0.9913, 0.4886, 0.7059], ["Si", 0.8821, 0.2163, 0.2888], ["O", 0.141, 0.6591, 0.7158], ["O", 0.291, 0.3569, 0.1655], ["O", 0.8643, 0.3325, 0.638], ["O", 0.6229, 0.3987, 0.432], ["Al", 0.6044, 0.845, 0.671], ["Al", 0.671, 0.736, 0.0426], ["O", 0.812, 0.8862, 0.3108], ["Al", 0.7953, 0.9922, 0.4185], ["O", 0.6549, 0.0481, 0.4059], ["O", 0.9656, 0.6948, 0.5391], ["O", 0.4494, 0.0086, 0.9535], ["O", 0.1485, 0.6687, 0.4245], ["O", 0.095, 0.0421, 0.7213], ["O", 0.8852, 0.924, 0.7683], ["O", 0.901, 0.3597, 0.9097], ["O", 0.8895, 0.152, 0.7353], ["O", 0.308, 0.2617, 0.6937], ["Al", 0.9946, 0.4279, 0.0043], ["Al", 0.9081, 0.9527, 0.2123], ["Al", 0.4523, 0.9067, 0.0644], ["Al", 0.6561, 0.3759, 0.2831], ["O", 0.8925, 0.0766, 0.3005], ["O", 0.5229, 0.8635, 0.8007], ["Al", 0.9221, 0.651, 0.9683], ["Al", 0.9665, 0.0441, 0.8141], ["O", 0.3695, 0.3749, 0.4511], ["Al", 0.0565, 0.3294, 0.4419], ["O", 0.982, 0.2649, 0.2036], ["Al", 0.6792, 0.5474, 0.4398], ["O", 0.5727, 0.6351, 0.0083], ["O", 0.7453, 0.5023, 0.2919], ["O", 0.9648, 0.6464, 0.2675], ["Al", 0.4922, 0.4227, 0.518], ["Si", 0.1159, 0.1958, 0.9255], ["O", 0.6552, 0.9866, 0.6914], ["Al", 0.4101, 0.1491, 0.6506], ["O", 0.3089, 0.6716, 0.5841], ["O", 0.1861, 0.6856, 0.1868], ["Si", 0.3729, 0.372, 0.7562], ["O", 0.7313, 0.7512, 0.6945], ["O", 0.3811, 0.9169, 0.1951], ["O", 0.0062, 0.7351, 0.0523], ["O", 0.0759, 0.2375, 0.5656], ["Al", 0.8256, 0.7891, 0.8054], ["O", 0.5225, 0.5757, 0.4858], ["O", 0.2476, 0.1471, 0.9101], ["O", 0.0928, 0.4692, 0.1311], ["Al", 0.2607, 0.6709, 0.3217], ["O", 0.9184, 0.2609, 0.4192], ["Al", 0.1678, 0.1861, 0.6813], ["Al", 0.4009, 0.1561, 0.9238], ["O", 0.3815, 0.671, 0.8266], ["O", 0.4911, 0.1809, 0.3064], ["O", 0.7446, 0.7054, 0.1739], ["Si", 0.0378, 0.5871, 0.7823], ["O", 0.4058, 0.3358, 0.8904], ["O", 0.5487, 0.3594, 0.1686], ["O", 0.1544, 0.8723, 0.5796], ["O", 0.9968, 0.4711, 0.4657], ["Al", 0.3079, 0.3839, 0.3208]]}, "run_times": ["r²SCAN and HSE06 on the channel's crystal in our DFT code (8 atoms): 26 s on 16 vCPUs (Intel Xeon).", "melt and quench of the insulator on the channel with PET-MAD, 10 runs (234 atoms): 831 to 1,575 s each on 16 vCPUs (AMD EPYC, Intel Xeon).", "r²SCAN relaxation of the stack in our DFT code, 10 runs (234 atoms): 92 to 159 s each on 16 vCPUs (AMD EPYC, Intel Xeon).", "melt, quench and vibrations of the glass with PET-MAD, on its energy's gradient, 6 runs (117 atoms): 5,749 to 5,872 s each on 4 vCPUs (AMD EPYC).", "r²SCAN relaxation of the glass in our DFT code, 6 runs (117 atoms): 71 to 146 s each on 16 vCPUs (AMD EPYC).", "levels of the glass in our DFT code, once with HSE06 and twice with dielectric-dependent PBE0, 6 runs (117 atoms): 137 to 496 s each on 16 vCPUs (AMD EPYC, Intel Xeon)."]}